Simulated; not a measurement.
{"formula": "Pb2ZrTiO6", "space_group": "R3m", "property": "a dopant's or impurity's charge states, levels and formation energy", "of": {"defect": "In on Zr's site"}, "series": ["Guests on Zr's site in Pb2ZrTiO6 (R3m)", "In on Zr's site in different crystals"], "results": {"r²SCAN": {"method": {"name": "r²SCAN supercell at one k-point, searched from several starting structures in PBEsol, corrected for its size, and set against HSE06's band edges", "program": "VASP 6.6.1 for the supercells and the alignment of the band edges, and our DFT code for the host's permittivities, gap in HSE06 and competing phases, with our own scripts for the search, the relaxations and the size correction", "known_error": "As it's run here, 23 levels of single acceptors were 0.20 eV from measured ones on average, or 48% of their mean depth, and mostly too deep. It gave no value for 1 more, which may be the harder ones. The tests of the method as it's run here weren't blind: the calculation, and our rules for which values count, were refined after results on those cases had been seen, though nothing was fitted to them. With earlier builds and no larger supercell, a blind test missed our pass mark on 15 acceptors, whose depths were 0.20 eV from measured ones on average (75% of the mean depth), and mostly too large. Formation energies were checked only for 8 interstitial 3d metals in Si, and were 0.43 eV (16%) from measured ones on average, and mostly too low.", "formation_energies": "They are VASP's, and aren't shifted to our DFT code's, since no repeat in that code gave one. Only one of the host's elements is set by our DFT code's formation energy of the host. VASP's PAW files here are lighter, and on 247 binary compounds such files' formation energies differed from our DFT code's by 2% on average, but by up to 0.6 eV an ion in oxides."}, "values": {"stable_charges": null, "transition_levels": null, "formation_energy_with_fermi_level_at_valence_band_top_eV": null, "formation_energy_with_fermi_level_in_mid_gap_eV": null}}, "HSE06": {"method": {"name": "HSE06 supercell at one k-point, with the atoms relaxed from where r²SCAN left them after a search in PBEsol, and corrected for its size", "program": "Our DFT code, after the semilocal runs in VASP 6.6.1, with our own scripts for the search, the relaxations and the size correction", "known_error": "As it's run here, 22 levels of single acceptors were 0.12 eV from measured ones on average, or 29% of their mean depth. It gave no value for 2 more, which may be the harder ones. The tests of the method as it's run here weren't blind: the calculation, and our rules for which values count, were refined after results on those cases had been seen, though nothing was fitted to them."}, "values": {"stable_charges": null, "transition_levels": null}}, "DD-RSH-CAM": {"method": {"name": "DD-RSH-CAM supercell at one k-point, with the atoms relaxed from where r²SCAN left them after a search in PBEsol, and corrected for its size", "program": "Our DFT code, after the semilocal runs in VASP 6.6.1, with our own scripts for the search, the relaxations and the size correction", "known_error": "As it's run here, 20 levels of single acceptors were 0.53 eV from measured ones on average, or 122% of their mean depth, and mostly too deep. We count that as a miss. It gave no value for 4 more, which may be the harder ones. The tests of the method as it's run here weren't blind: the calculation, and our rules for which values count, were refined after results on those cases had been seen, though nothing was fitted to them."}, "values": {"stable_charges": null, "transition_levels": null}}}, "explaining_quantities": {"about": "These are for the first supercell, and the charges that came out stable, except those whose energy is only an estimate. Each functional relaxes from the last one's structure, and stops once it's predicted to gain under 8 meV more (16 in r²SCAN, after its first step), so distances may be a few hundredths of an Å off its own minimum, or still the last one's. One k-point can split bonds that should be equal, by as much as 6% for a soft centre in a narrow gap, and so a splitting of that size doesn't show a real distortion. A guest's move off its site may be false too. Orbitals are Kohn–Sham ones at the supercell's one k-point, which misses the band edges, and count from that functional's own valence-band top with no correction for the cell's charge, so they aren't transition levels. The nearest atoms needn't all be bonded.", "host_band_edges_on_r²SCAN's_structure_with_the_mean_potentials_aligned": {"r²SCAN": {"valence_band_top_eV": 0.0, "conduction_band_bottom_eV": 2.99}, "HSE06": {"valence_band_top_eV": -0.43, "conduction_band_bottom_eV": 3.45}}, "r²SCAN": {"moments_and_shares": "within VASP's atomic spheres", "nearest_atoms_of_the_replaced_atom_Å": {"O": [2.02, 2.02, 2.02, 2.19, 2.19, 2.2]}, "by_charge": {"+3": {"is_settled": false, "nearest_atoms_Å": {"O": [2.09, 2.1, 2.11, 2.17, 2.23, 2.28]}, "guest_off_its_site_Å": 0.2, "largest_move_of_a_host_atom_Å": 1.86, "the_cell's_moment_μB": 0, "highest_filled_orbital": {"eV": -0.14, "percent_on_the_guest": 0}, "lowest_empty_orbital": {"eV": 1.14, "percent_on_the_guest": 1}}, "-1": {"is_settled": false, "nearest_atoms_Å": {"O": [2.09, 2.1, 2.12, 2.17, 2.21, 2.25]}, "guest_off_its_site_Å": 0.06, "largest_move_of_a_host_atom_Å": 0.29, "the_cell's_moment_μB": 0, "highest_filled_orbital": {"eV": -0.2, "percent_on_the_guest": 0}, "lowest_empty_orbital": {"eV": 3.1, "percent_on_the_guest": 0}}}}, "HSE06": {"moments_and_shares": "Hirshfeld's and Voronoi's, in our DFT code", "nearest_atoms_of_the_replaced_atom_Å": {"O": [2.0, 2.01, 2.01, 2.21, 2.21, 2.22]}, "by_charge": {"+3": {"is_settled": false, "nearest_atoms_Å": {"O": [2.09, 2.1, 2.11, 2.17, 2.23, 2.3]}, "guest_off_its_site_Å": 0.22, "largest_move_of_a_host_atom_Å": 1.89, "the_cell's_moment_μB": 0, "highest_filled_orbital": {"eV": -0.19, "percent_on_the_guest": 0}, "lowest_empty_orbital": {"eV": 2.12, "percent_on_the_guest": 1}}, "-1": {"is_settled": false, "nearest_atoms_Å": {"O": [2.09, 2.1, 2.11, 2.18, 2.22, 2.28]}, "guest_off_its_site_Å": 0.07, "largest_move_of_a_host_atom_Å": 0.33, "the_cell's_moment_μB": 0, "highest_filled_orbital": {"eV": -0.25, "percent_on_the_guest": 0}, "lowest_empty_orbital": {"eV": 4.09, "percent_on_the_guest": 1}}}}, "DD-RSH-CAM": {"moments_and_shares": "Hirshfeld's and Voronoi's, in our DFT code", "nearest_atoms_of_the_replaced_atom_Å": {"O": [2.0, 2.0, 2.01, 2.22, 2.22, 2.23]}, "by_charge": {"+3": {"is_settled": false, "nearest_atoms_Å": {"O": [2.09, 2.1, 2.12, 2.18, 2.22, 2.3]}, "largest_move_of_a_host_atom_Å": 1.9, "the_cell's_moment_μB": 0, "highest_filled_orbital": {"eV": -0.23, "percent_on_the_guest": 0}, "lowest_empty_orbital": {"eV": 2.73, "percent_on_the_guest": 1}}, "+2": {"is_settled": false, "nearest_atoms_Å": {"O": [2.02, 2.03, 2.11, 2.15, 2.19, 2.43]}, "guest_off_its_site_Å": 0.46, "largest_move_of_a_host_atom_Å": 1.81, "the_cell's_moment_μB": 1, "moment_on_the_guest_μB": 0.0, "highest_filled_orbital": {"eV": -0.2, "percent_on_the_guest": 0}, "lowest_empty_orbital": {"eV": 2.51, "percent_on_the_guest": 0}}, "-1": {"is_settled": false, "nearest_atoms_Å": {"O": [2.08, 2.11, 2.11, 2.19, 2.23, 2.3]}, "guest_off_its_site_Å": 0.07, "largest_move_of_a_host_atom_Å": 0.34, "the_cell's_moment_μB": 0, "highest_filled_orbital": {"percent_on_the_guest": 0}, "lowest_empty_orbital": {"eV": 4.76, "percent_on_the_guest": 2}}}}}, "structure": {"host": {"relaxed_in": "r²SCAN", "relaxed_by": "our DFT code", "cell": {"a": 5.734, "c": 14.243}, "sites": [["Pb", "3a", 0, 0, 0], ["Pb", "3a", 0, 0, 0.4975], ["Zr", "3a", 0, 0, 0.7297], ["Ti", "3a", 0, 0, 0.2297], ["O", "9b", 0.1667, 0.8333, 0.2936], ["O", "9b", 0.1768, 0.8232, 0.7988]], "starting_structure": "a calculated one from the Materials Project"}, "defect_in_r²SCAN": {"supercell_vectors_Å": [[5.734, -6.621, -4.748], [-2.867, 8.276, -4.748], [5.734, 6.621, 4.748]], "the_16_nearest_atoms_from_the_guest_by_charge_Å": {"+3, not settled": [["O", -1.42, -1.09, 1.07], ["O", 0.43, -1.61, -1.29], ["O", -1.41, 0.87, -1.3], ["O", 1.55, 1.08, -1.05], ["O", -0.05, 1.65, 1.5], ["O", 0.73, 0.54, 2.1], ["Pb", 0.12, 0.04, -3.27], ["Pb", -2.81, -1.56, -0.81], ["Pb", 0.3, 3.38, -0.85], ["Pb", 0.04, -3.25, 1.47], ["Pb", -2.72, 1.72, 1.58], ["Pb", 3.11, -1.61, -0.97], ["Pb", 3.07, 1.82, 1.52], ["Ti", 0.15, -3.24, -2.23], ["Ti", -2.74, 1.76, -2.24], ["Ti", -2.72, -1.64, 2.49]], "-1, not settled": [["O", -1.41, -1.11, 1.06], ["O", 0.08, 1.82, 1.04], ["O", 1.72, -0.69, 1.02], ["O", -1.48, 0.73, -1.41], ["O", 0.27, -1.65, -1.44], ["O", 1.44, 0.98, -1.43], ["Pb", 0.13, 0.04, -3.27], ["Pb", 2.81, -1.61, -0.9], ["Pb", 2.65, 1.59, 1.39], ["Pb", -2.85, -1.63, -0.87], ["Pb", 0.14, 3.29, -0.88], ["Pb", 0.05, -3.25, 1.44], ["Pb", -2.94, 1.72, 1.44], ["Pb", 0.05, 0.04, 3.87], ["Ti", -2.79, 1.68, -2.35], ["Ti", -2.79, -1.62, 2.39]]}}}, "notes": {"on all the methods": ["Charges from +3 to −1 were calculated, in a supercell of 60 atoms whose images lie 10.0 Å apart. There, at one mean-value k-point, away from Γ, VASP relaxed 27 defect structures with PBEsol, and then, with r²SCAN, the best at each charge that the defect held. A relaxation stops, often at its first step in the second functional, once it is predicted to gain under 4 meV more in the first or 8 meV in the second (16 after its first step), and that gain is counted. One that runs out of steps may have up to 50 meV left. The size correction (after Kumagai and Oba) uses a static permittivity of 30 to 177 by axis.", "At a charge of +3 at least one starting structure didn't settle, or moved atoms too far out for this cell, and is left out.", "This In has no valence electron left to give once the defect's charge is −1, so at +3 the further holes are on the host's atoms.", "Only the nearest neighbours are listed, so longer bonds may be left out.", "Every value leaves out spin–orbit coupling, which in r²SCAN narrows the host's gap by 0.03 eV (1%).", "The host was relaxed with its symmetry kept. On a coarser k-mesh that both codes took, VASP's gap with the supercell's PAW files differs from our DFT code's in HSE06 by −0.056 eV (−1.4%), and in DD-RSH-CAM by +0.013 eV (+0.3%). The conduction-band bottom is set by our DFT code's gap, so depths below it from VASP's cells would change by as much against VASP's own.", "DD-RSH-CAM's share of exact exchange comes from the electronic permittivity in r²SCAN, and wasn't made self-consistent. Fitted to the screening in the random-phase approximation on r²SCAN's bands, its inverse range is 1.40 Å⁻¹.", "The search can miss a lower structure. In the quickest 59 settled defects of a random sample, twelve further random starting structures at each charge that they held lowered the least energy at some Fermi level by over 0.1 eV in 8, in r²SCAN's first supercell, and by up to 1.3 eV (26% of that gap). This record's search had no such random structures.", "To scale any error here, 0.1 eV is 2.6% of this crystal's gap in HSE06. The tests and other runs of ours that the methods' notes cite mostly used earlier builds of the programs."], "on r²SCAN": ["The band edges are HSE06's, by our DFT code, 3.9 eV apart, with the top placed by VASP. Aligned by the mean electrostatic potential, HSE06's valence-band top lies 0.43 eV below r²SCAN's, and its conduction-band bottom 0.46 eV above r²SCAN's, whose gap is 2.99 eV with the supercell's settings. Unless it is said below, a deep level stays put while those edges move, so its depth changes by that edge's shift.", "The defect's levels aren't settled, since at a charge of +3 a rearrangement reached the far half of the cell. Started from the same rearrangement, the perfect supercell gains nothing that matters in PBEsol, so the rearrangement is the defect's own, and reaches too far for this cell.", "The study goes on without counting those runs of the defect, so none of the numbers below is settled. As the Fermi level rises through the gap, the defect's charge goes from +3 to −1. (+3/−1) isn't settled: at a charge of 0, the search for a trapped hole found, as its lowest, one that has at most a quarter of its orbital on any one atom, and whose depth this method can't give. Such a carrier can still be a small polaron that one atom shares with its neighbours. By r²SCAN or r²SCAN+rVV10, with the self-interaction taken out, most that we examined had over two thirds of their orbital on seven atoms. Whatever that state's energy, the charges +1 and −1 cross 0.14 eV above the valence-band top and 3.74 eV below the conduction-band bottom, so the acceptor level is at least that deep. The charge of +3 may not be stable at all, since the state at a charge of 0 may lie lower.", "At a charge of −1, it has 6 O at 2.09 to 2.25 Å, where Zr had 6 O at 2.01 to 2.21 Å. At a charge of +3, it has 6 O at 2.09 to 2.28 Å, where Zr had 6 O at 2.01 to 2.21 Å, and one O atom has moved 1.9 Å off its site, and two O have formed a bond of 1.48 Å.", "Formation energy, not settled: −0.13 eV with the Fermi level in mid-gap (0.24 eV at the valence-band top and −2.07 eV at the conduction-band bottom), under the conditions of growth that favour the defect most, with chemical potentials, counted from the elements at 0 K, of −2.98 eV for In and −9.04 eV for Zr, in equilibrium with O₂ gas at 1000 K and 1 bar, solid In₂O₃ from the Materials Project and solid ZrO₂ from the Materials Project. Where the energy is below zero, the defect would form until it had moved the Fermi level. These energies put the crystal 31 meV per atom above its competing phases of other formulas, so it is taken as level with them, which narrows the chemical potentials' range or fixes them.", "These further numbers aren't settled. Another state at a charge of +3 isn't counted, since a rearrangement reached the far half of the cell. If it is counted, then by r²SCAN's own states, at +3, +2, +1 and −1, (+3/−1) lies 0.68 eV above the valence-band top. At a charge of 0 the search for a trapped hole found one that is bound by 0.31 eV, but only 24% of it lies on its leading atom. The distortion that traps the hole costs 0.83 eV, so that its light would peak at 2.74 eV.", "The chemical potentials rest on energies at 0 K in r²SCAN, by our DFT code, of the elements, the host and any competing phases, each relaxed within its symmetry and searched for lower magnetic states in small cells. Those phases were picked from lists of known and predicted crystals by earlier calculations and learned potentials' estimates, so one may have been missed. Unmeasured cells that seem to be only the host with a little of the guest weren't counted."], "on HSE06": ["The defect's levels aren't settled, since at a charge of +3 a rearrangement reached the far half of the cell. Started from the same rearrangement, the perfect supercell gains nothing that matters in PBEsol, so the rearrangement is the defect's own, and reaches too far for this cell. The study goes on without counting those runs of the defect, so none of the numbers below is settled.", "Our DFT code then relaxed the perfect cell and five of the defect's structures in HSE06, on the same lattice. The perfect cell's atoms moved by up to 0.04 Å, which gained 0.07 eV, and the defect's structures were given the same moves beforehand. The valence-band top and the gap of 3.92 eV are HSE06's by our DFT code for the crystal's own cell, whose atoms were relaxed likewise, but on a k-mesh and with its symmetry kept. That widened the gap by 0.04 eV.", "At each structure's end our DFT code searched for a lower electronic state, with the net spin free. The atoms were held in that search, so it can miss a state that is lower only once they have moved. For the states that count it found none more than 0.03 eV lower.", "As the Fermi level rises through the gap, the defect's charge goes from +3 to −1. (+3/−1) isn't settled: at a charge of 0, the search for a trapped hole found, as its lowest, one that has at most a quarter of its orbital on any one atom, and whose depth this method can't give. Such a carrier can still be a small polaron that one atom shares with its neighbours. By r²SCAN or r²SCAN+rVV10, with the self-interaction taken out, most that we examined had over two thirds of their orbital on seven atoms. Whatever that state's energy, the charges +1 and −1 cross 0.25 eV above the valence-band top and 3.67 eV below the conduction-band bottom, so the acceptor level is at least that deep. The charge of +3 may not be stable at all, since the state at a charge of 0 may lie lower.", "Counting from the valence-band top, the study from r²SCAN's energies, in HSE06's gap of 3.88 eV on r²SCAN's structure, has (+3/−1) unsettled at 0.39 eV.", "At a charge of −1, it has 6 O at 2.09 to 2.28 Å, where Zr had 6 O at 2.00 to 2.23 Å. At a charge of +3, it has 6 O at 2.09 to 2.30 Å, where Zr had 6 O at 2.00 to 2.23 Å, and one O atom has moved 1.9 Å off its site, and two O have formed a bond of 1.45 Å.", "The defect's own relaxation in HSE06 gained 0.11 eV at +3, 0.35 eV at +2, 0.09 eV at +1 and 0.14 eV at −1.", "These further numbers aren't settled. Another state at a charge of +3 isn't counted, since a rearrangement reached the far half of the cell before the hybrid's own relaxation. If it is counted, then by HSE06's own states, at +3, +2, +1 and −1, (+3/−1) lies 0.59 eV above the valence-band top."], "on DD-RSH-CAM": ["The defect's levels aren't settled, since at a charge of +3 a rearrangement reached the far half of the cell. Started from the same rearrangement, the perfect supercell gains nothing that matters in PBEsol, so the rearrangement is the defect's own, and reaches too far for this cell. The study goes on without counting those runs of the defect, so none of the numbers below is settled.", "Our DFT code then relaxed the perfect cell and five of the defect's structures in DD-RSH-CAM, on the same lattice. The perfect cell's atoms moved by up to 0.06 Å, which gained 0.17 eV, and the defect's structures were given the same moves beforehand. The valence-band top and the gap of 4.42 eV are DD-RSH-CAM's by our DFT code for the crystal's own cell, whose atoms were relaxed likewise, but on a k-mesh and with its symmetry kept. That widened the gap by 0.05 eV. DD-RSH-CAM's share of exact exchange falls from 100% at short range to 16% at long range, which is the inverse of the crystal's electronic permittivity, and is half way between at 0.3 Å. Where a band edge is made of d levels whose shell isn't full, DD-RSH-CAM's gap can be far too wide: by 1 to 3 eV in the monoxides from MnO to NiO (Liu et al., 2020, J. Phys.: Condens. Matter 32, 015502). In our tests it is 0.7 eV too wide in TiO₂, whose shell is empty, and in LiCoO₂, whose cobalt has no moment, it is 6.5 eV where HSE06 gives 4.2.", "At each structure's end our DFT code searched for a lower electronic state, with the net spin free. The atoms were held in that search, so it can miss a state that is lower only once they have moved. For the states that count it found none more than 0.03 eV lower.", "As the Fermi level rises through the gap, the defect's charge goes from +3 to +2, then −1. (+3/+2) lies 0.54 eV above the valence-band top and 3.88 eV below the conduction-band bottom. (+2/−1) isn't settled: at a charge of 0, the search for a trapped hole found, as its lowest, one that has at most a quarter of its orbital on any one atom, and whose depth this method can't give. Such a carrier can still be a small polaron that one atom shares with its neighbours. By r²SCAN or r²SCAN+rVV10, with the self-interaction taken out, most that we examined had over two thirds of their orbital on seven atoms. Whatever that state's energy, the charges +1 and −1 cross 0.55 eV above the valence-band top and 3.86 eV below the conduction-band bottom, so the acceptor level is at least that deep. The charge of +2 may not be stable at all, since the state at a charge of 0 may lie lower.", "Counting from the valence-band top, the study from r²SCAN's energies, in HSE06's gap of 3.9 eV, has (+3/−1) unsettled at 0.39 eV.", "At a charge of −1, it has 6 O at 2.08 to 2.30 Å, where Zr had 6 O at 1.99 to 2.24 Å. At a charge of +2, with one unpaired electron and 85% of the atoms' spin on two O, it has 6 O at 2.02 to 2.43 Å, where Zr had 6 O at 1.99 to 2.24 Å, and lies 0.5 Å off the site, and one O atom has moved 1.8 Å off its site, and two O have formed a bond of 1.30 Å. At a charge of +3, it has 6 O at 2.09 to 2.30 Å, where Zr had 6 O at 1.99 to 2.24 Å, and one O atom has moved 1.9 Å off its site, and two O have formed a bond of 1.43 Å.", "The defect's own relaxation in DD-RSH-CAM gained 0.26 eV at +3, 0.64 eV at +2, 0.20 eV at +1 and 0.26 eV at −1.", "These further numbers aren't settled. Another state at a charge of +3 isn't counted, since a rearrangement reached the far half of the cell before the hybrid's own relaxation. If it is counted, then by DD-RSH-CAM's own states, at +3, +2, +1 and −1, (+3/−1) lies 0.76 eV above the valence-band top."]}, "run_times": ["HSE06 single point, with a search for lower states, in our DFT code (60 atoms): 232 s on 8 vCPUs (AMD EPYC).", "HSE06 relaxation, with a search for lower states, in our DFT code, 7 runs (60 atoms): 218 to 1,035 s each on 8 vCPUs (AMD EPYC).", "HSE06 band edges of the host in our DFT code (10 atoms): 26 s on 16 vCPUs (AMD EPYC).", "HSE06 relaxation of the host's own cell in our DFT code (10 atoms): 149 s on 8 vCPUs (Intel Xeon).", "HSE06 band edges of the host in our DFT code (10 atoms): 80 s on 8 vCPUs (Intel Xeon).", "DD-RSH-CAM single point, with a search for lower states, in our DFT code (60 atoms): 562 s on 8 vCPUs (AMD EPYC).", "DD-RSH-CAM relaxation, with a search for lower states, in our DFT code, 7 runs (60 atoms): 348 to 1,660 s each on 8 vCPUs (AMD EPYC).", "DD-RSH-CAM band edges of the host in our DFT code (10 atoms): 46 s on 16 vCPUs (AMD EPYC).", "DD-RSH-CAM relaxation of the host's own cell in our DFT code (10 atoms): 126 s on 8 vCPUs (AMD EPYC).", "DD-RSH-CAM band edges of the host in our DFT code (10 atoms): 94 s on 8 vCPUs (AMD EPYC)."]}